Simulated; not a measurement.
{"fragment": "Al(N(CH3)2)3Br", "formula": "AlC6H18N3Br", "face": "Al₃Ti(110)", "about": "Part of a network of reactions for the thermal atomic layer deposition of Al3Ti on itself. The slab was cut from the crystal at rev-vdW-DF2's lattice (a = 3.833, c = 8.610 Å), and is 8.1 Å thick, with its lowest 57% of atoms held and Al outermost. In rev-vdW-DF2 it had the lowest surface energy of 23 endings of 9 low-index faces that aren't polar, each in its smallest cell, at chemical potentials midway between those of the film's equilibria with its two neighbouring solids. In rev-vdW-DF2's tests of this slab with Cl, CO and an adatom, a finer k-mesh than the energies' moved an energy of adsorption by up to 0.03 eV (1.9%), a wider cell (where the site was the same) by 0.007 eV (0.5%), and more held layers by 0.07 eV (4.5%), where the percentages are of those energies' mean size.", "method": "Plane-wave PAW DFT. rev-vdW-DF2 made the structures and vibrations, from starts that learned potentials proposed, and r²SCAN+rVV10, optB88-vdW and RPBE are single points on those structures. optB88-vdW is close kin to rev-vdW-DF2, so their agreement shows little, and RPBE has no dispersion, so it binds large fragments too weakly. A star marks what is adsorbed. Each fragment is alone in its cell on a clean face, where a film that grows is crowded and rough. Energies are electronic, with no zero-point energy unless they say so. The slab is Al88Ti24, with its lowest 64 atoms held, in a cell of 1.87 nm² by 27.5 Å, with a dipole correction. Its k-mesh is 2×2 shifted for structures and 2×2 shifted for energies, which are extrapolated from a Gaussian smearing of 0.2 eV. Each energy had a search for lower electronic states. rev-vdW-DF2's also tested for a magnet, and the other methods have spin only where it found one. Free molecules and solids were relaxed in rev-vdW-DF2 too, in cells and meshes of their own, and each method has one cutoff for them and the slab. Atoms count as bonded within 1.22 times the sum of their covalent radii plus 0.1 Å, and hollows of different stacking aren't told apart. Wavenumbers are with the slab held still, so by the reduced mass the stretch of a bond to one of its atoms is too low, by up to about half where that atom is much the lighter.", "search": "The learned potential PET-MAD relaxed 112 starts, which were made by docking it at random sites. It then tried 96 changes to the lowest. Another learned potential relaxed 144 more starts. DFT relaxed 4 of the proposed structures.", "known_errors": ["Against 9 binding energies of H, O and small molecules on Ru, Rh and Ir, derived from measurements, the mean absolute error was 0.33 eV (29% of the mean size) in rev-vdW-DF2, 0.49 (43%) in r²SCAN+rVV10, 0.33 (29%) in optB88-vdW and 0.29 (25%) in RPBE. In rev-vdW-DF2, all of them were too strong. RPBE's error is mostly that of NH₃ and two alkanes, which it binds too weakly or not at all. In rev-vdW-DF2, 7 differences between them of over 0.2 eV (0.61 on average) were 25% off, and 100% had the right sign. So rev-vdW-DF2 missed our pass mark (0.2 eV and 25%, with differences under 50% off and 85% right in sign). Trends between faces are barely tested. No measured case had a halogen, a precursor or a large ligand, or was on Mo or a compound.", "In all 26 whole reactions that were checked against tabulated enthalpies (of metal halides, carbonyls and RuO₄), all four methods put the way from the gaseous precursor to the film too far uphill, by a mean 1.6 to 1.9 eV a molecule (47% to 57% of the mean size). Their spread doesn't show this error, and how it's shared among the steps is unknown.", "A random 75 early fragments were searched again, about three times as hard and from another seed. In rev-vdW-DF2 that found a state over 0.1 eV lower (3% of a mean formation energy) in 6 of them, by at most 0.8 eV. The larger ones among them had had about 50 to 65 starts on PET-MAD, where later ones have 112."], "first_starts_that_became_something_else_on_PET-MAD": {"Al(N(CH3)2)3* + Br*": 15, "Al(N(CH3)2)2Br* + N(CH3)2*": 3}, "formation_energy_eV": {"reaction": "Al(solid) + HBr(g) + 6 CH4(g) + 3 NH3(g) → Al(N(CH3)2)3Br* + 8 H2(g)", "rev-vdW-DF2": 1.04, "r²SCAN+rVV10": 1.6, "optB88-vdW": 0.51, "RPBE": 4.79, "range": "4.28 eV, 216% of their mean size (1.09 eV without RPBE)", "signs": "agree"}, "in_rev-vdW-DF2": {"bonded": "Al to 1 Al; N to 1 Al (×3)", "bonds_to_the_slab_Å": {"Al1–Al(s)": [3.11], "N7–Al(s)": [2.08], "N16–Al(s)": [2.1], "N25–Al(s)": [2.06]}, "own_bonds_Å": {"Al1–Br2": 2.37, "Al1–N7": 1.98, "C3–N7": 1.5, "N7–C8": 1.49, "Al1–N16": 2.02, "C12–N16": 1.5, "N16–C17": 1.5, "Al1–N25": 1.93, "C21–N25": 1.48, "N25–C26": 1.49}, "bader_charge_e": -1.13, "bader_charges_e": {"Al1": 2.35, "Br2": -0.77, "C3": 0.27, "N7": -1.49, "C8": 0.26, "C12": 0.26, "N16": -1.46, "C17": 0.26, "C21": 0.26, "N25": -1.51, "C26": 0.27}, "work_function_eV": {"clean": 4.31, "with_it": 4.02}, "largest_move_of_a_slab_atom_Å": 0.46, "poses_and_their_eV_above_it_on_the_structures_mesh": [["Al to 1 Al; N to 1 Al (×3)", 0.0], ["N to 1 Al (×2)", 0.07], ["Al to 1 Al; N to 1 Al (×3)", 0.11], ["N to 1 Al (×2)", 0.14]], "structure_Å": "Al1 0.00 0.00 2.65; Br2 -0.01 0.01 5.02; C3 -2.92 -0.14 3.09; H4 -3.02 -1.20 2.86; H5 -3.89 0.33 2.86; H6 -2.70 -0.02 4.16; N7 -1.86 0.52 2.25; C8 -2.01 1.97 2.53; H9 -3.04 2.30 2.33; H10 -1.77 2.19 3.59; H11 -1.34 2.56 1.88; C12 1.46 2.46 2.91; H13 2.36 3.08 2.74; H14 1.27 2.40 3.99; H15 0.61 2.97 2.43; N16 1.67 1.09 2.33; C17 2.86 0.55 3.07; H18 3.68 1.28 3.01; H19 3.21 -0.38 2.62; H20 2.62 0.38 4.13; C21 1.44 -2.43 2.66; H22 1.48 -3.52 2.46; H23 1.56 -2.28 3.75; H24 2.29 -1.97 2.13; N25 0.15 -1.87 2.19; C26 -0.91 -2.75 2.75; H27 -0.66 -3.80 2.52; H28 -1.87 -2.55 2.27; H29 -1.00 -2.63 3.84; Al(s) -0.11 -1.84 0.15; Al(s) -2.20 0.04 0.25; Al(s) 2.20 1.33 0.31"}, "run_times": ["a search for a fragment's poses with the learned potential PET-MAD (141 atoms): 882 s on 16 vCPUs (Intel Xeon).", "relaxations with a learned potential, and not DFT (141 atoms): 43 s on one shared H100.", "rev-vdW-DF2 relaxation of a slab, 5 runs (112 to 141 atoms): 39 to 193 s each on 16 vCPUs (AMD EPYC).", "rev-vdW-DF2 single point on a slab, with a search for lower electronic states, 4 runs (112 to 141 atoms): 21 to 238 s each on 16 vCPUs (AMD EPYC).", "r²SCAN+rVV10 single point on a slab, with a search for lower electronic states, 2 runs (112 to 141 atoms): 119 to 121 s each on 16 vCPUs (AMD EPYC).", "optB88-vdW single point on a slab, with a search for lower electronic states, 2 runs (112 to 141 atoms): 41 to 42 s each on 16 vCPUs (AMD EPYC).", "RPBE single point on a slab, with a search for lower electronic states, 2 runs (112 to 141 atoms): 27 to 96 s each on 16 vCPUs (AMD EPYC, Intel Xeon).", "rev-vdW-DF2 force constants of an adsorbate by finite differences in the DFT code, 5 runs (141 atoms): 1,135 to 2,210 s each on 16 vCPUs (AMD EPYC, Intel Xeon)."]}